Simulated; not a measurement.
{"series": "Conductors on both sides of about 12 N atoms per nm²", "what_changes": "the conductor", "about": "These values are gathered from the members' own records, and the series may have further members that aren't given here. A pair of members is compared in the methods that have both. The methods disagree on it if two put it in opposite orders, each by more than any stated margin, and it's otherwise too close to tell if one is within that margin. Signs are counted likewise. A percentage is null where the mean size is within the margin. Agreement between methods doesn't show that they're right.", "quantities": [{"quantity": "the specific resistance at 300 K, in fΩ m²", "methods_and_checks": [{"for": ["Cu(111)", "Al-terminated CuAl2(110)", "Al3Sc(111)", "C54 TiSi2(001)", "Ir(111)", "Mo(110)", "MoSi2(110)", "NiAl(110)", "NiSi(010)", "Rh(111)", "Ru(0001)", "RuAl(110)", "Si-terminated CoSi2(111)", "W(110)"], "about": "Landauer transmission at zero bias between perfect leads, by plane-wave DFT, with every method on one structure. The value is 1/G − (1/G₁ + 1/G₂)/2, where G₁ and G₂ are the ballistic conductances of the two leads alone. A join with foreign atoms is in the lowest form that was found with the conductors' faces free to rearrange, and not as a process would leave it. Leads of one conductor are aligned or twinned, so their clean join has no ordinary grain boundary and little or no resistance, whereas two conductors' has its own. Its values can differ twofold between nearly tied forms, or between repeats. This method missed its lab check. On sharp joins of 27 pairs of elemental metals, the main method differed from the resistances measured in cold, mostly sputtered multilayers by a factor of 1.8 on average, with 16 too high, and several off by over threefold. A magnet counted by a quarter of the sum of its two spins' resistances. Without the 4 pairs that mix most in those samples the mean factor was 1.6. Where two pairs' measurements differ by over 75%, it ordered them rightly 83% of the time. Through a layer of h-BN it was many orders of magnitude under the one measurement, whose transferred sheet may not have been in clean contact. We found no usable measurement for a conducting liner, a residue or a compound's join."}, {"for": ["Co(0001)"], "about": "Landauer transmission at zero bias between perfect leads, by plane-wave DFT, with every method on one structure. The value is 1/G − (1/G₁ + 1/G₂)/2, where G₁ and G₂ are the ballistic conductances of the two leads alone. In a magnet each spin's resistance is found alone, and the two are combined in parallel. A join with foreign atoms is in the lowest form that was found with the conductors' faces free to rearrange, and not as a process would leave it. Leads of one conductor are aligned or twinned, so their clean join has no ordinary grain boundary and little or no resistance, whereas two conductors' has its own. Its values can differ twofold between nearly tied forms, or between repeats. This method missed its lab check. On sharp joins of 27 pairs of elemental metals, the main method differed from the resistances measured in cold, mostly sputtered multilayers by a factor of 1.8 on average, with 16 too high, and several off by over threefold. A magnet counted by a quarter of the sum of its two spins' resistances. Without the 4 pairs that mix most in those samples the mean factor was 1.6. Where two pairs' measurements differ by over 75%, it ordered them rightly 83% of the time. Through a layer of h-BN it was many orders of magnitude under the one measurement, whose transferred sheet may not have been in clean contact. We found no usable measurement for a conducting liner, a residue or a compound's join."}], "members": [{"member": "Cu(111)", "note": "It has 12.0 per nm². From the bottom up, the repeat's layers of atoms around the N are 12 Cu / 12 Cu / 3 N / 9 Cu / 3 N / 11 Cu / 2 N / 12 Cu / 12 Cu, with 2.1, 1.2, 1.1, 1.2, 1.2, 1.0, 1.2 and 2.1 Å between their mean heights. The plane there that the fewest bonds between the leads' atoms cross has 23% as many as in the lower crystal, counting a bond as fading from 2.6 to 2.91 Å. Other forms, in r²SCAN: 3.03 (0.00 J/m² higher) and 4.02 (0.01 J/m² higher).", "r²SCAN": 3.41, "PBEsol": 3.18, "LAK": 3.6}, {"member": "Al-terminated CuAl2(110)", "note": "It has 11.5 per nm². From the bottom up, the repeat's layers of atoms around the N are 3 Al / 6 Cu + 1 Al / 2 Al + 1 Cu / 8 Al + 7 N (over 2.1 Å) / 3 Al / 6 Cu + 3 Al (over 1.0 Å), with 0.9, 0.9, 2.2, 2.2 and 1.0 Å between their mean heights. The plane there that the fewest bonds between the leads' atoms cross has 1% as many as in the lower crystal, counting a bond as fading from 2.63 to 2.94 Å. In LAK: a crystal's potential in the slab strays from its bulk's by over 0.15 eV somewhere, so the slab may be too short. Other forms, in r²SCAN: 6.22 (0.00 J/m² higher) and 6.43 (0.03 J/m² higher).", "r²SCAN": 6.32, "PBEsol": 5.08, "LAK": 6.81}, {"member": "Al3Sc(111)", "note": "It has 11.5 per nm². From the bottom up, the repeat's layers of atoms around the N are 9 Al + 3 Sc / 9 Al + 3 Sc / 9 N / 9 Al + 3 Sc / 1 N / 9 Al + 3 Sc / 9 Al + 3 Sc, with 2.4, 1.3, 1.3, 1.1, 1.3 and 2.4 Å between their mean heights. The plane there that the fewest bonds between the leads' atoms cross has 62% as many as in the lower crystal, counting a bond as fading from 2.98 to 3.32 Å. Other forms, in r²SCAN: 2.23 (0.03 J/m² higher) and 2.49 (0.10 J/m² higher).", "r²SCAN": 3.1, "PBEsol": 2.97, "LAK": 3.17}, {"member": "C54 TiSi2(001)", "note": "It has 11.9 per nm². From the bottom up, the repeat's layers of atoms around the N are 6 Si + 3 Ti / 4 Si + 3 Ti + 1 N / 3 N + 2 Si / 3 N / 6 Si + 3 Ti / 6 Si + 3 Ti, with 2.1, 0.8, 1.4, 0.8 and 2.2 Å between their mean heights. The plane there that the fewest bonds between the leads' atoms cross has 19% as many as in the lower crystal, counting a bond as fading from 2.62 to 2.93 Å. Other forms, in r²SCAN: 3.57 (0.00 J/m² higher) and 3.46 (0.04 J/m² higher).", "r²SCAN": 3.51, "PBEsol": 3.4, "LAK": 3.58}, {"member": "Co(0001)"}, {"member": "Ir(111)", "note": "It has 12.1 per nm². From the bottom up, the repeat's layers of atoms around the N are 9 Ir / 9 Ir / 6 N / 1 N / 9 Ir / 9 Ir, with 2.3, 1.3, 0.7, 1.2 and 2.2 Å between their mean heights. One plane there is crossed by no bond of under 3.13 Å between the leads' atoms. Other forms, in r²SCAN: 1.13 (0.01 J/m² higher) and 1.09 (0.01 J/m² higher).", "r²SCAN": 1.04, "PBEsol": 0.956, "LAK": 1.15, "PBEsol+SOC": 1.02}, {"member": "Mo(110)", "note": "It has 12.5 per nm². From the bottom up, the repeat's layers of atoms around the N are 8 Mo / 8 Mo / 7 N / 8 Mo / 8 Mo, with 2.2, 1.4, 1.4 and 2.2 Å between their mean heights. The plane there that the fewest bonds between the leads' atoms cross has 45% as many as in the lower crystal, counting a bond as fading from 2.81 to 3.14 Å. Other forms, in r²SCAN: 1.45 (0.02 J/m² higher) and 1.39 (0.03 J/m² higher).", "r²SCAN": 1.26, "PBEsol": 1.18, "LAK": 1.35}, {"member": "MoSi2(110)", "note": "It has 11.3 per nm². From the bottom up, the repeat's layers of atoms around the N are 8 Si + 4 Mo / 8 Si + 4 Mo / 8 N + 6 Si + 3 Mo (over 1.7 Å) / 8 Si + 4 Mo / 8 Si + 4 Mo, with 2.3, 2.6, 2.4 and 2.3 Å between their mean heights. The plane there that the fewest bonds between the leads' atoms cross has 21% as many as in the lower crystal, counting a bond as fading from 2.68 to 3.0 Å. In r²SCAN, PBEsol and LAK: a crystal has few channels. Other forms, in r²SCAN: 37.8 (0.01 J/m² higher) and 52.9 (0.10 J/m² higher, and with moments of up to 0.8 μB).", "r²SCAN": 38.7, "PBEsol": 34.5, "LAK": 42.2}, {"member": "NiAl(110)", "note": "It has 12.1 per nm². From the bottom up, the repeat's layers of atoms around the N are 5 Al + 5 Ni / 7 Ni + 3 Al / 5 Al + 3 N / 4 Al + 4 N + 1 Ni / 7 Ni + 3 Al / 5 Al + 5 Ni, with 2.0, 2.0, 1.2, 2.0 and 2.0 Å between their mean heights. The plane there that the fewest bonds between the leads' atoms cross has 19% as many as in the lower crystal, counting a bond as fading from 2.55 to 2.85 Å. r²SCAN's resistance is with spin, and with moments of up to 0.3 μB at or near the join. Without spin the same structure has 3.31 fΩ m² (5% less). PBEsol and LDA lost those moments, which may be an artefact of r²SCAN, so the value without spin is the one to compare across methods. In PBEsol and LDA: some or all of the moments that the run started with faded. The largest moment between the leads is 0.3 μB in r²SCAN, 0.0 μB in PBEsol and 0.0 μB in LDA. Other forms, in r²SCAN: 3.67 (0.01 J/m² higher) and 4.51 (0.07 J/m² higher).", "r²SCAN": 3.47, "PBEsol": 3.06, "LDA": 3.06}, {"member": "NiSi(010)", "note": "It has 12.3 per nm². From the bottom up, the repeat's layers of atoms around the N are 4 Ni + 4 Si / 4 Ni + 4 Si / 6 Ni + 4 Si + 1 N (over 1.0 Å) / 6 N + 6 Si + 2 Ni (over 1.0 Å) / 5 Ni + 3 Si / 4 Ni + 4 Si, with 1.7, 1.9, 2.6, 2.1 and 1.6 Å between their mean heights. The plane there that the fewest bonds between the leads' atoms cross has 20% as many as in the lower crystal, counting a bond as fading from 2.33 to 2.6 Å. Other forms, in r²SCAN: 3.61 (0.07 J/m² higher).", "r²SCAN": 5.13, "PBEsol": 4.69, "LAK": 5.45}, {"member": "Rh(111)", "note": "It has 12.4 per nm². From the bottom up, the repeat's layers of atoms around the N are 9 Rh / 9 Rh / 7 N (over 0.7 Å) / 9 Rh / 9 Rh, with 2.3, 1.5, 1.5 and 2.3 Å between their mean heights. One plane there is crossed by no bond of under 3.09 Å between the leads' atoms. Other forms, in r²SCAN: 0.786 (0.03 J/m² higher) and 1.01 (0.07 J/m² higher).", "r²SCAN": 0.827, "PBEsol": 0.784, "LAK": 0.876}, {"member": "Ru(0001)", "note": "It has 12.3 per nm². From the bottom up, the repeat's layers of atoms around the N are 9 Ru / 9 Ru / 7 N (over 0.7 Å) / 9 Ru / 9 Ru, with 2.1, 1.6, 1.6 and 2.1 Å between their mean heights. One plane there is crossed by no bond of under 3.04 Å between the leads' atoms. Other forms, in r²SCAN: 1.12 (0.15 J/m² higher).", "r²SCAN": 1.12, "PBEsol": 1.08, "LAK": 1.17}, {"member": "RuAl(110)", "note": "It has 12.7 per nm². From the bottom up, the repeat's layers of atoms around the N are 5 Al + 5 Ru / 5 Al + 5 Ru / 4 N / 4 Al + 4 Ru / 3 N / 4 Al + 4 Ru + 1 N / 5 Al + 5 Ru, with 2.1, 1.3, 1.1, 1.0, 1.1 and 2.2 Å between their mean heights. The plane there that the fewest bonds between the leads' atoms cross has 50% as many as in the lower crystal, counting a bond as fading from 2.66 to 2.97 Å. r²SCAN's resistance is with spin, and with moments of up to 0.3 μB at or near the join. Without spin the same structure has 3.09 fΩ m² (within 1%). PBEsol and LDA lost those moments, which may be an artefact of r²SCAN, so the value without spin is the one to compare across methods. In PBEsol and LDA: some or all of the moments that the run started with faded. The largest moment between the leads is 0.3 μB in r²SCAN, 0.0 μB in PBEsol and 0.0 μB in LDA. Other forms, in r²SCAN: 2.66 (0.06 J/m² higher) and 3.1 (0.11 J/m² higher, and with no moments).", "r²SCAN": 3.11, "PBEsol": 2.87, "LDA": 2.85}, {"member": "Si-terminated CoSi2(111)", "note": "It has 11.4 per nm². From the bottom up, the repeat's layers of atoms around the N are 5 Si / 5 Co + 5 Si (over 1.1 Å) / 1 Co / 8 Si + 7 N (over 2.5 Å) / 3 Co + 1 Si / 5 Co + 4 Si (over 0.8 Å) / 5 Si, with 1.2, 1.1, 1.6, 2.2, 1.2 and 1.1 Å between their mean heights. The plane there that the fewest bonds between the leads' atoms cross has 14% as many as in the lower crystal, counting a bond as fading from 2.37 to 2.65 Å. Other forms, in r²SCAN: 9.84 (0.09 J/m² higher) and 10.1 (0.13 J/m² higher).", "r²SCAN": 10.1, "PBEsol": 8.54, "LAK": 11.7}, {"member": "W(110)", "note": "It has 12.3 per nm². From the bottom up, the repeat's layers of atoms around the N are 8 W / 8 W / 7 N / 8 W / 8 W, with 2.2, 1.4, 1.4 and 2.2 Å between their mean heights. The plane there that the fewest bonds between the leads' atoms cross has 43% as many as in the lower crystal, counting a bond as fading from 2.83 to 3.16 Å. Other forms, in r²SCAN: 1.82 (0.10 J/m² higher).", "r²SCAN": 1.42, "PBEsol": 1.34, "LAK": 1.42, "PBEsol+SOC": 1.62}]}, {"quantity": "the least work of separation that was found, with the foreign atoms free to take either face, in J/m²", "methods_and_checks": ["Plane-wave DFT, at 0 K, with the other methods as single points. A join with foreign atoms is in the lowest form that was found with the conductors' faces free to rearrange, and not as a process would leave it. Leads of one conductor are aligned or twinned, so their clean join has no ordinary grain boundary and little or no resistance, whereas two conductors' has its own. Its values can differ twofold between nearly tied forms, or between repeats. The work of separation is the least that was found for a cut at the join, with the foreign atoms free to take any place on either face, so a fast crack may need more. The leads' atoms only relax after each such move, though that can rebuild a face. None comes from or goes to the bulk on parting, so the faces keep any vacancies of the join. Works of adhesion missed our lab check, on 12 similar pairs, nearly all with Cu. Clean cells at 0 K differed from the measurements, most of which were made hot, by 99% of their size on average (10 too high)."], "members": [{"member": "Cu(111)", "note": "It has 12.0 per nm². From the bottom up, the repeat's layers of atoms around the N are 12 Cu / 12 Cu / 3 N / 9 Cu / 3 N / 11 Cu / 2 N / 12 Cu / 12 Cu, with 2.1, 1.2, 1.1, 1.2, 1.2, 1.0, 1.2 and 2.1 Å between their mean heights. The plane there that the fewest bonds between the leads' atoms cross has 23% as many as in the lower crystal, counting a bond as fading from 2.6 to 2.91 Å. On parting, 14 Cu of the leads moved by over 1 Å (up to 3.0), and the work includes whatever that rebuilding gains.", "r²SCAN": 1.8, "PBEsol": 1.77, "RPBE": 1.11}, {"member": "Al-terminated CuAl2(110)", "note": "It has 11.5 per nm². From the bottom up, the repeat's layers of atoms around the N are 3 Al / 6 Cu + 1 Al / 2 Al + 1 Cu / 8 Al + 7 N (over 2.1 Å) / 3 Al / 6 Cu + 3 Al (over 1.0 Å), with 0.9, 0.9, 2.2, 2.2 and 1.0 Å between their mean heights. The plane there that the fewest bonds between the leads' atoms cross has 1% as many as in the lower crystal, counting a bond as fading from 2.63 to 2.94 Å. On parting, 8 Al of the leads moved by over 1 Å (up to 3.2), and the work includes whatever that rebuilding gains.", "r²SCAN": 1.32, "PBEsol": 1.5, "RPBE": 0.86}, {"member": "Al3Sc(111)", "note": "It has 11.5 per nm². From the bottom up, the repeat's layers of atoms around the N are 9 Al + 3 Sc / 9 Al + 3 Sc / 9 N / 9 Al + 3 Sc / 1 N / 9 Al + 3 Sc / 9 Al + 3 Sc, with 2.4, 1.3, 1.3, 1.1, 1.3 and 2.4 Å between their mean heights. The plane there that the fewest bonds between the leads' atoms cross has 62% as many as in the lower crystal, counting a bond as fading from 2.98 to 3.32 Å. On parting, 1 Al of the leads moved by over 1 Å (up to 1.8), and the work includes whatever that rebuilding gains.", "r²SCAN": 2.34, "PBEsol": 2.57, "RPBE": 1.89}, {"member": "C54 TiSi2(001)", "note": "It has 11.9 per nm². From the bottom up, the repeat's layers of atoms around the N are 6 Si + 3 Ti / 4 Si + 3 Ti + 1 N / 3 N + 2 Si / 3 N / 6 Si + 3 Ti / 6 Si + 3 Ti, with 2.1, 0.8, 1.4, 0.8 and 2.2 Å between their mean heights. The plane there that the fewest bonds between the leads' atoms cross has 19% as many as in the lower crystal, counting a bond as fading from 2.62 to 2.93 Å. On parting, 4 Si + 2 Ti of the leads moved by over 1 Å (up to 3.9), and the work includes whatever that rebuilding gains.", "r²SCAN": 1.59, "PBEsol": 1.92, "RPBE": 1.0}, {"member": "Co(0001)"}, {"member": "Ir(111)", "note": "It has 12.1 per nm². From the bottom up, the repeat's layers of atoms around the N are 9 Ir / 9 Ir / 6 N / 1 N / 9 Ir / 9 Ir, with 2.3, 1.3, 0.7, 1.2 and 2.2 Å between their mean heights. One plane there is crossed by no bond of under 3.13 Å between the leads' atoms.", "r²SCAN": 2.15, "PBEsol": 2.23, "RPBE": 1.18}, {"member": "Mo(110)", "note": "It has 12.5 per nm². From the bottom up, the repeat's layers of atoms around the N are 8 Mo / 8 Mo / 7 N / 8 Mo / 8 Mo, with 2.2, 1.4, 1.4 and 2.2 Å between their mean heights. The plane there that the fewest bonds between the leads' atoms cross has 45% as many as in the lower crystal, counting a bond as fading from 2.81 to 3.14 Å.", "r²SCAN": 3.22, "PBEsol": 3.61, "RPBE": 2.29}, {"member": "MoSi2(110)", "note": "It has 11.3 per nm². From the bottom up, the repeat's layers of atoms around the N are 8 Si + 4 Mo / 8 Si + 4 Mo / 8 N + 6 Si + 3 Mo (over 1.7 Å) / 8 Si + 4 Mo / 8 Si + 4 Mo, with 2.3, 2.6, 2.4 and 2.3 Å between their mean heights. The plane there that the fewest bonds between the leads' atoms cross has 21% as many as in the lower crystal, counting a bond as fading from 2.68 to 3.0 Å. On parting, 3 Si + 1 Mo of the leads moved by over 1 Å (up to 1.6), and the work includes whatever that rebuilding gains.", "r²SCAN": 1.98, "PBEsol": 2.26, "RPBE": 1.5}, {"member": "NiAl(110)", "note": "It has 12.1 per nm². From the bottom up, the repeat's layers of atoms around the N are 5 Al + 5 Ni / 7 Ni + 3 Al / 5 Al + 3 N / 4 Al + 4 N + 1 Ni / 7 Ni + 3 Al / 5 Al + 5 Ni, with 2.0, 2.0, 1.2, 2.0 and 2.0 Å between their mean heights. The plane there that the fewest bonds between the leads' atoms cross has 19% as many as in the lower crystal, counting a bond as fading from 2.55 to 2.85 Å. On parting, 3 Al of the leads moved by over 1 Å (up to 2.2), and the work includes whatever that rebuilding gains.", "r²SCAN": 2.4, "PBEsol": 2.66, "RPBE": 1.87}, {"member": "NiSi(010)", "note": "It has 12.3 per nm². From the bottom up, the repeat's layers of atoms around the N are 4 Ni + 4 Si / 4 Ni + 4 Si / 6 Ni + 4 Si + 1 N (over 1.0 Å) / 6 N + 6 Si + 2 Ni (over 1.0 Å) / 5 Ni + 3 Si / 4 Ni + 4 Si, with 1.7, 1.9, 2.6, 2.1 and 1.6 Å between their mean heights. The plane there that the fewest bonds between the leads' atoms cross has 20% as many as in the lower crystal, counting a bond as fading from 2.33 to 2.6 Å. On parting, 1 Ni of the leads moved by over 1 Å (up to 1.3), and the work includes whatever that rebuilding gains.", "r²SCAN": 1.94, "PBEsol": 2.12, "RPBE": 1.32}, {"member": "Rh(111)", "note": "It has 12.4 per nm². From the bottom up, the repeat's layers of atoms around the N are 9 Rh / 9 Rh / 7 N (over 0.7 Å) / 9 Rh / 9 Rh, with 2.3, 1.5, 1.5 and 2.3 Å between their mean heights. One plane there is crossed by no bond of under 3.09 Å between the leads' atoms.", "r²SCAN": 1.98, "PBEsol": 2.06, "RPBE": 0.98}, {"member": "Ru(0001)", "note": "It has 12.3 per nm². From the bottom up, the repeat's layers of atoms around the N are 9 Ru / 9 Ru / 7 N (over 0.7 Å) / 9 Ru / 9 Ru, with 2.1, 1.6, 1.6 and 2.1 Å between their mean heights. One plane there is crossed by no bond of under 3.04 Å between the leads' atoms.", "r²SCAN": 2.47, "PBEsol": 2.62, "RPBE": 1.54}, {"member": "RuAl(110)", "note": "It has 12.7 per nm². From the bottom up, the repeat's layers of atoms around the N are 5 Al + 5 Ru / 5 Al + 5 Ru / 4 N / 4 Al + 4 Ru / 3 N / 4 Al + 4 Ru + 1 N / 5 Al + 5 Ru, with 2.1, 1.3, 1.1, 1.0, 1.1 and 2.2 Å between their mean heights. The plane there that the fewest bonds between the leads' atoms cross has 50% as many as in the lower crystal, counting a bond as fading from 2.66 to 2.97 Å.", "r²SCAN": 3.06, "PBEsol": 3.23, "RPBE": 2.25}, {"member": "Si-terminated CoSi2(111)", "note": "It has 11.4 per nm². From the bottom up, the repeat's layers of atoms around the N are 5 Si / 5 Co + 5 Si (over 1.1 Å) / 1 Co / 8 Si + 7 N (over 2.5 Å) / 3 Co + 1 Si / 5 Co + 4 Si (over 0.8 Å) / 5 Si, with 1.2, 1.1, 1.6, 2.2, 1.2 and 1.1 Å between their mean heights. The plane there that the fewest bonds between the leads' atoms cross has 14% as many as in the lower crystal, counting a bond as fading from 2.37 to 2.65 Å.", "r²SCAN": 2.16, "PBEsol": 2.44, "RPBE": 1.6}, {"member": "W(110)", "note": "It has 12.3 per nm². From the bottom up, the repeat's layers of atoms around the N are 8 W / 8 W / 7 N / 8 W / 8 W, with 2.2, 1.4, 1.4 and 2.2 Å between their mean heights. The plane there that the fewest bonds between the leads' atoms cross has 43% as many as in the lower crystal, counting a bond as fading from 2.83 to 3.16 Å.", "r²SCAN": 3.27, "PBEsol": 3.65, "RPBE": 2.36}]}]}